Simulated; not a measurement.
{"material": "amorphous Si₀.₇Nd₀.₃O₁.₈₅ on 4H-SiC", "family": "amorphous insulators on GaN and silicon carbide", "design": {"channel": "4H-SiC", "host": "Si", "guest": "Nd", "share": 0.3, "nitrogen": 0}, "what": "band alignment of amorphous Si₀.₇Nd₀.₃O₁.₈₅ on 4H-SiC(0001)", "method": "The line-up is the mean of 10 stacks in r²SCAN, and the insulator's edges are the median of 6 vibrating cells in dielectric-dependent PBE0. All were quenched with the learned potential PET-MAD. The channel's edges are HSE06's, with spin–orbit coupling. The code is our DFT code, but for the channel's lattice and spin–orbit shift and the permittivity, which are VASP's. The interfaces are abrupt, with no interlayer. A stack has a gap if r²SCAN gives it over 0.3 eV at its one k-point. The others are averaged in, and the barriers are unsound if they are the majority. The optical permittivity is from r²SCAN in VASP.", "check_against_measurements": {"summary": "Barriers for holes were compared with 18 photoemission values from three groups, mostly of simple oxides on GaN. A change of insulator within one group's values was 0.63 eV off, against 1.03 eV for predicting no change, but among the metal oxides alone it was hardly better than predicting no change. Barriers for electrons failed the same check (1.6 eV off, no better than no change), and oxynitrides, the interface's own dipole and the other properties are unchecked.", "properties": {"barrier for holes": {"bar": "missed, with an error in a change of 0.63 eV, where 0.5 was allowed and predicting no change gives 1.03", "least_change_taken_as_resolved": "0.65 eV"}}, "failed": {"barrier for electrons": "an error in a change of 1.63 eV, against a bar of 0.50 and 1.60 for predicting no change"}}, "known_limit": "Against 12 measured cases on GaN and SiC, ten of this method's conduction edges were within about 0.8 eV, as often high as low. MgO's was about 3 eV too low, and that of an oxide of Al and Ti 1.5 eV too high. So a change in the barrier for electrons between insulators was no better than predicting none. Where our DFT code holds a lanthanide's 4f shell in the core, it uses pslibrary's PAW files with an added f projector. That projector was set by agreement with VASP, so a repeat in VASP isn't wholly independent.", "caveats": ["The learned potential treated Nd as La. DFT has Nd with its 4f shell in the core, so the edges leave out any 4f levels.", "By our own rule, a cell is partly crystallised if its cations' strongest Bragg peak is over half a perfect crystal's. Glassy ones have 0.15 to 0.4 of it, and some lie between.", "The hybrid's gaps of these glasses can miss those of real films by about 2 eV either way. Silica's is 9.9 eV against a measured 8.9 (Afanas'ev and Stesmans, 2000), and MgO's barriers on GaN are 2.3 eV for holes and 0.1 for electrons, against a measured 1.2 and 2.8 (Supardan and colleagues, 2019)."], "against_photoemission": "This very pair wasn't compared. In the check's SiO₂ on 4H-SiC, the insulator's conduction edge over the channel's valence edge is 0.13 eV above one group's measured value, and the barrier for holes is 0.88 eV above one group's measured value. This design may miss by another amount.", "percent_of_stacks_with_a_gap": 100.0, "channel_gap_ev": 3.137, "values": {"electron_barrier_ev": 2.37, "hole_barrier_ev": 2.286, "insulator_gap_ev": 7.793, "density_g_cm3": 3.739, "optical_permittivity": 2.708}, "standard_errors_of_sampling": {"electron_barrier_ev": 0.134, "hole_barrier_ev": 0.143, "insulator_gap_ev": 0.081, "density_g_cm3": 0.045, "optical_permittivity": 0.027}, "partly_crystallised_but_counted_with_the_rest": {"stacks": "0 of 10", "cells_of_the_glass": "0 of 6"}, "definitions": "The barrier for holes is the channel's valence edge less the insulator's, and that for electrons is the insulator's conduction edge less the channel's. By our own rule, the glass's valence edge passes over one filled level for every 20 anions, which in oxides usually puts it 0.2 to 0.7 eV under the highest, and with nitrogen can put it further. Its conduction edge passes over up to as many empty levels that are spread over fewer than ten atoms.", "run_times": ["r²SCAN and HSE06 on the channel's crystal in our DFT code (8 atoms): 8 s on 16 vCPUs (Intel Xeon).", "melt, quench and vibrations of the glass with PET-MAD, 6 runs (114 atoms): 889 to 2,690 s each on 4 vCPUs (AMD EPYC, Intel Xeon).", "r²SCAN relaxation of the glass in our DFT code, 6 runs (114 atoms): 213 to 522 s each on 16 vCPUs (AMD EPYC, Intel Xeon).", "levels of the glass in our DFT code, once with HSE06 and twice with dielectric-dependent PBE0, 6 runs (114 atoms): 243 to 444 s each on 16 vCPUs (AMD EPYC, Intel Xeon).", "melt and quench of the insulator on the channel with PET-MAD, 10 runs (277 atoms): 1,425 to 2,249 s each on 16 vCPUs (AMD EPYC).", "r²SCAN relaxation of the stack in our DFT code, 10 runs (373 atoms): 254 to 602 s each on 16 vCPUs (Intel Xeon)."]}